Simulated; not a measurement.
{"film": "amorphous InGaZnO₄", "defect": "an oxygen vacancy", "method": "Plane-wave PAW DFT in VASP 6.6.1, with the potentials In_d, Ga_d_GW, Zn, O and H, at 450 eV, in a periodic amorphous cell of about 72 metal atoms, made self-consistent at the one k-point (¼, ¼, ¼). Each run begins with a rough one in PBEsol, which in a charged cell gives a BRMIX warning, as it starts from neutral atoms. Every run is a single point at a structure that r²SCAN relaxed in our DFT code, in a cell that a learned potential had quenched. A defect's structure is a minimum from a search about one site. It needn't be the lowest there, nor its charge the stable one. The cell has one defect for about 100 O, and a uniform background cancels any charge. Its O are matched to the perfect film's by the least movement, which also names any vacant site, and a distance from the defect is from the nearest of that site and its H. r²SCAN and LAK are meta-GGAs, and HSE06 is a screened hybrid. A hyperfine coupling, as ESR or ENDOR sees it, is between the cell's one unpaired electron and a nucleus, with the atoms at rest, scalar relativity and no spin–orbit coupling. It has an isotropic (Fermi contact) part and a dipolar one, and its principal values include both. The core's polarisation is included for O, and left out for the metals. The nuclear g-factors are 5.586 for ¹H, −0.758 for ¹⁷O, 1.231 for ¹¹⁵In, 1.344 for ⁶⁹Ga and 0.350 for ⁶⁷Zn, from PySCF's table. An atom's spin is that within its own sphere, so the atoms' spins add up to less than one, and H's small sphere holds only about 37% of a neutral H atom's. The spread is the share of the atoms over which the spin lies, by the participation ratio of their spins' sizes. The pattern's standard deviation is that in field of all the ESR lines together, resolved splittings included, from the couplings of all the cell's In, Ga and H, taken as those isotopes, over all directions, at a g of 2 and in a much greater field. It isn't one line's width, and where one nucleus gives most of it, ESR may see separate lines. In, Ga and Zn count as bonded to O within 2.65, 2.35 and 2.5 Å, and to H within 2.45, 2.2 and 2.25, and H to O within 1.3.", "film's_making": "The film is modelled by 8 cubic, periodic and stoichiometric cells of 168 atoms, with no surface and no hydrogen of their own. A learned potential cooled each from a melt, at 10 K/ps from 1,900 to 700 K, at no pressure. r²SCAN relaxed the cells to zero pressure, though a cube keeps a shear stress of about 1 GPa, and aged them: it put a vacancy (neutral, and +2) or a proton at each O, or a hydride beside each metal atom, relaxed, undid that and relaxed again, and kept any form that was over 0.04 eV lower with no O–O or metal–metal bond. A wider search can still find lower ones. A sputtered or ALD film isn't made so, and its structure may differ.", "known_errors": "Such a form is almost never the stable one, and many sites have none. Of about 2,100, 99% lay over the mean of the two neighbouring charges in HSE06, and a neutral H atom by 1.7 to 3.2 eV. In eight small radicals in r²SCAN, each element's largest principal values were on average within 3% of those of PySCF with all electrons. In another, whose spin lies in a p orbital of O, r²SCAN's isotropic part there was 50% too large, and HSE06's 4%. At a Zn with spin in its d shell, the core's term that is left out can exceed the isotropic coupling. In six defects' cells in r²SCAN, four k-points moved the largest isotropic coupling by at most 3%, though in three the gap closed, so a larger cell, which wasn't tried, might not hold the electron so. LAK's and HSE06's values are at r²SCAN's structure, and would differ at their own. No second code has repeated a film.", "lab_check": "Against the largest principal values at ten nuclei, of interstitial Zn in ZnSe, H in CaF₂, muonium in MgO and the radicals ZnH, GaO and InO, HSE06's median miss was 5%, with eight within 30%, which passes our bars of 15% and three quarters. r²SCAN's was 5%, and LAK's 6%. But the only Ga and In among them, in GaO and InO, were 46 and 68% too small in HSE06, 30 and 44% in r²SCAN, and 10 and 12% in LAK. We found no measured coupling of a vacancy, or in a film.", "series": "Hyperfine couplings: oxygen vacancies in amorphous InGaZnO₄", "cell": {"name": "cell 5, site 102", "atoms_with_no_defect": "In24 Ga24 Zn24 O96", "side_Å": 12.84, "film's_density_g/cm³": 5.84}, "charge": "+1", "metals_about_the_vacant_site_in_the_perfect_film": "In2GaZn", "atoms_within_4_Å_of_the_defect_or_described_below,_by_their_numbers_in_this_cell,_xyz_in_Å": "the vacant site: 0.00 0.00 0.00; In 2: -0.37 1.95 0.14; Zn 52: 1.86 0.02 -1.25; Ga 44: -0.39 -0.70 2.11; O 100: -1.93 -1.29 1.16; O 93: -0.85 1.12 2.19; In 15: -2.71 -0.23 -0.45; O 136: 1.49 -0.44 2.39; O 98: 1.03 -1.24 -2.38; O 128: -2.39 1.75 -0.20; O 119: -0.25 2.30 -1.98; O 91: 3.08 -0.31 0.21; O 95: 0.35 -2.63 1.71; Zn 68: -0.72 -2.23 -2.15; Ga 29: 2.71 0.78 1.67; O 81: -2.19 -0.99 -2.41; O 161: 2.27 2.37 0.92; In 10: 2.45 -2.18 1.34; O 72: 2.66 1.65 -2.08; O 101: -0.52 -3.71 -0.96; Ga 31: 1.12 2.12 -3.12; O 108: 0.08 3.91 0.68; Ga 42: -2.04 1.47 3.56; In 3: -0.87 5.66 0.30", "about_this_form": ["In r²SCAN this form's highest filled level lies over the conduction edge or within 0.6 eV of it, so in a larger cell the band may take its electrons."], "electrons": "one more than O²⁻, OH⁻, H⁻ and H₂ need", "spin's_spread": {"r²SCAN": 0.057, "LAK": 0.051, "HSE06": 0.041}, "atom_with_the_most_spin_in_its_sphere": {"r²SCAN": "In 2", "LAK": "In 2", "HSE06": "In 2"}, "nuclei,_which_are_any_H_and_the_atoms_with_the_most_spin_or_contact_density": [{"nucleus": "¹¹⁵In of atom 2", "neighbours": "O at 2.06, 2.08, 2.15 and 2.27 Å; nearest metal Ga at 3.08 Å", "from_the_defect_Å": 1.99, "in_the_perfect_film": "O at 2.05, 2.06, 2.11, 2.16 and 2.25 Å; nearest metal Ga at 3.07 Å", "moved_from_there_Å": 0.15, "spin_in_s,_p_and_d": {"r²SCAN": "0.098 0.065 0.005", "LAK": "0.105 0.073 0.003", "HSE06": "0.119 0.068 0.007"}, "isotropic_coupling_MHz": {"r²SCAN": 3032, "LAK": 3021, "HSE06": 3344}, "principal_values_MHz": {"r²SCAN": [2963, 2966, 3165], "LAK": [2944, 2950, 3168], "HSE06": [3268, 3272, 3493]}}, {"nucleus": "¹⁷O of atom 119", "neighbours_(and_how_many_O_each_metal_has)": "Ga at 1.80 Å (4 O), Zn at 1.93 Å (4 O), In at 2.15 Å (4 O)", "from_the_defect_Å": 3.04, "in_the_perfect_film": "Ga at 1.79 Å (4 O), Zn at 1.92 Å (4 O), In at 2.16 Å (5 O)", "moved_from_there_Å": 0.1, "spin_in_s,_p_and_d": {"r²SCAN": "0.008 0.050 0.000", "LAK": "0.008 0.054 0.000", "HSE06": "0.009 0.051 0.000"}, "isotropic_coupling_MHz": {"r²SCAN": -72.4, "LAK": -74.5, "HSE06": -77.9}, "principal_values_MHz": {"r²SCAN": [-62.5, -62.8, -91.9], "LAK": [-64.5, -65.3, -93.9], "HSE06": [-67.5, -67.6, -98.5]}}, {"nucleus": "⁶⁷Zn of atom 52", "neighbours": "O at 1.89, 1.93 and 1.99 Å; nearest metal Ga at 2.91 Å", "from_the_defect_Å": 2.24, "in_the_perfect_film": "O at 1.92, 1.97, 1.98 and 2.12 Å; nearest metal Ga at 2.98 Å", "moved_from_there_Å": 0.3, "spin_in_s,_p_and_d": {"r²SCAN": "0.014 0.019 0.011", "LAK": "0.012 0.020 0.012", "HSE06": "0.015 0.020 0.009"}, "isotropic_coupling_MHz": {"r²SCAN": 61.0, "LAK": 51.8, "HSE06": 61.8}, "principal_values_MHz": {"r²SCAN": [55.2, 57.6, 70.1], "LAK": [45.2, 47.9, 62.4], "HSE06": [56.0, 58.1, 71.2]}}, {"nucleus": "¹⁷O of atom 93", "neighbours_(and_how_many_O_each_metal_has)": "Ga at 1.85 Å (4 O), Ga at 1.88 Å (5 O), In at 2.27 Å (4 O)", "from_the_defect_Å": 2.61, "in_the_perfect_film": "Ga at 1.81 Å (4 O), Ga at 1.92 Å (6 O), In at 2.25 Å (5 O)", "moved_from_there_Å": 0.09, "spin_in_s,_p_and_d": {"r²SCAN": "0.009 0.030 0.000", "LAK": "0.008 0.033 0.000", "HSE06": "0.010 0.031 0.000"}, "isotropic_coupling_MHz": {"r²SCAN": -78.8, "LAK": -78.8, "HSE06": -86.0}, "principal_values_MHz": {"r²SCAN": [-72.7, -73.0, -90.5], "LAK": [-72.8, -73.0, -90.6], "HSE06": [-79.3, -79.7, -99.1]}}, {"nucleus": "⁶⁹Ga of atom 42", "neighbours": "O at 1.83, 1.85, 1.90 and 1.90 Å; nearest metal Zn at 3.01 Å", "from_the_defect_Å": 4.36, "in_the_perfect_film": "O at 1.81, 1.84, 1.90 and 1.90 Å; nearest metal Zn at 2.99 Å", "moved_from_there_Å": 0.04, "spin_in_s,_p_and_d": {"r²SCAN": "0.007 0.006 0.001", "LAK": "0.007 0.006 0.001", "HSE06": "0.007 0.006 0.001"}, "isotropic_coupling_MHz": {"r²SCAN": 142, "LAK": 132, "HSE06": 133}, "principal_values_MHz": {"r²SCAN": [138, 138, 150], "LAK": [128, 128, 140], "HSE06": [129, 129, 141]}}, {"nucleus": "¹¹⁵In of atom 3", "neighbours": "O at 2.03, 2.04, 2.05 and 2.09 Å; nearest metal Ga at 3.24 Å", "from_the_defect_Å": 5.73, "in_the_perfect_film": "O at 2.03, 2.04, 2.04 and 2.09 Å; nearest metal Ga at 3.24 Å", "moved_from_there_Å": 0.06, "spin_in_s,_p_and_d": {"r²SCAN": "0.002 0.000 0.000", "LAK": "0.002 0.000 0.000", "HSE06": "0.002 0.000 0.000"}, "isotropic_coupling_MHz": {"r²SCAN": 64.0, "LAK": 48.2, "HSE06": 53.4}, "principal_values_MHz": {"r²SCAN": [63.2, 63.6, 65.1], "LAK": [47.4, 47.8, 49.4], "HSE06": [52.5, 52.8, 54.8]}}], "ESR_pattern's_standard_deviation_mT": {"whole": {"r²SCAN": 311.6, "LAK": 310.3, "HSE06": 343.5}, "without_the_nucleus_that_adds_most": {"r²SCAN": 15.1, "LAK": 10.9, "HSE06": 11.3}}, "run_times": ["r²SCAN single point with spin, and hyperfine couplings, in VASP (167 atoms): 2,425 s on 16 vCPUs (Intel Xeon).", "LAK single point with spin, and hyperfine couplings, in VASP (167 atoms): 2,305 s on 16 vCPUs (Intel Xeon).", "HSE06 single point with spin, and hyperfine couplings, in VASP (167 atoms): 3,058 s on 32 vCPUs (AMD EPYC)."]}